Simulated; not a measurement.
{"formula": "ZnIn2S4", "space_group": "Fd-3m", "property": "electronic permittivity and Born charges", "method": {"name": "HSE06 perturbation theory, with the ions held, on the structure from r²SCAN", "program": "dft", "known_error": "In our tests of HSE06 on 19 crystals without moments, the electronic permittivity was typically 2% from the measured one, and at worst 35% too low."}, "notes": ["Those differ slightly, which adds to the error of any difference between the runs, and can by itself fail a check.", "The indices and the reflectance, at normal incidence, hold well below the gap and above the vibrations, and the polarisability is by Clausius and Mossotti's relation.", "Tensors have x along a and y in the plane of a and b, and a Born tensor is that of the atom at its site's listed position, with a row for each direction of the field.", "The structure's stability wasn't tested in HSE06.", "The remaining notes are on the crystal's structure and ground state.", "The gap in r²SCAN is typically 20 to 30% too narrow, by our tests."], "structure": {"origin_choice": 2, "cell": {"a": 10.641}, "sites": [["Zn", "8a", 0.125, 0.125, 0.125], ["In", "16d", 0.5, 0.5, 0.5], ["S", "32e", 0.254, 0.254, 0.254]], "relaxed_in": "r²SCAN", "starting_structure": "a calculated one from the Materials Project"}, "values": {"electronic_permittivity": 6.24, "refractive_index": 2.5, "principal_refractive_indices": [2.498, 2.498, 2.498], "birefringence": 0.0, "reflectance_below_the_gap": 0.183, "electronic_polarisability_Å3_per_formula_unit": 22.9, "electronic_permittivity_tensor": [[6.24, 0, 0], [0, 6.24, 0], [0, 0, 6.24]], "born_charges_e": [{"site": "Zn", "mean": 2.5}, {"site": "In", "mean": 3.48, "tensor": [[3.48, 0.34, 0.34], [0.34, 3.48, 0.34], [0.34, 0.34, 3.48]]}, {"site": "S", "mean": -2.37, "tensor": [[-2.37, -0.31, -0.31], [-0.31, -2.37, -0.31], [-0.31, -0.31, -2.37]]}]}, "measured": ["Measured on ZnIn2S4 (layered): electronic permittivity 6 (in the basal plane, 300 K, infrared).", "Measured on ZnIn2S4 (phase not stated): electronic permittivity 6 (in the basal plane, 300 K, uniaxial (non-spinel) modification, infrared).", "Measured on ZnIn2S4 (R3m): refractive index 2.5 (single crystal, at 480 nm, interference fringes at 10 micrometre wavelength)."], "ground_state": {"method": "r²SCAN", "program": "dft", "energy_above_hull_meV_per_atom": 0, "magnetic_order": "none"}, "run_times": {"this_property": ["HSE06 single point (14 atoms, 16 k-points): 10 s on 16 vCPUs (AMD EPYC).", "HSE06 DFPT permittivity and Born charges with their ground state (14 atoms, 16 k-points, 32-point k-mesh for the field's response in a reduced basis, 2×2×2 k-mesh for the exact exchange in that response): 12 min on 16 vCPUs (AMD EPYC).", "HSE06 DFPT permittivity and Born charges with their ground state (14 atoms, 4×4×4 k-mesh, 6×6×6 k-mesh for the field's response in a reduced basis, 2×2×2 k-mesh for the exact exchange in that response): 5.5 min on 32 vCPUs (AMD EPYC).", "r²SCAN DFPT permittivity and Born charges with their ground state (14 atoms, 16 k-points): 35 s on 4 vCPUs (AMD EPYC).", "r²SCAN DFPT permittivity and Born charges with their ground state (14 atoms, 4×4×4 k-mesh, 4×4×4 k-mesh for the density and further k-points of its own for the field's response): 14 s on 16 vCPUs (AMD EPYC).", "Together these used 6.2 vCPU-hours."]}}